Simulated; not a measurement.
{"material": "Au(111) on NaF(110) (rock salt structure)", "family": "metal films on oxides and halides", "design": {"metal": "Au(111)", "substrate": "NaF(110)"}, "interface": "Au(111) on NaF(110) (rock salt structure)", "metal_structure": "fcc", "model": "A clean film on a clean face, at 0 K. It is strained to a common cell with at least six of its atoms to a layer, and never to a smaller one or a multiple of that, even where the two lattices match, so it usually meets the face at many different sites. The work of adhesion is the work to part them, or twice the metal's surface energy if that is less. The contact angle follows from it by the Young–Dupré equation.", "method": "r²SCAN+rVV10 with PAW at 450 eV, in the DFT code. The learned potential PET-MAD searched for the face's reconstruction and the film's placing, and DFT relaxed the lowest that it found, with the ceramic's lower half held and the film's outer layers rigid. There is no dipole correction. Each material's crystal and surface energy, and an insulator's band edges, were calculated once beforehand, and aren't among this design's timed runs.", "check_against_measurements": {"summary": "The work of adhesion was compared with published wetting, mostly read at second hand (Harding 1970, Ogino 1973, Li 1992, Gladkikh 2015, and others). Nearly all is of liquid drops, whose works were divided by 0.78, the median ratio of the liquids' measured tensions to the calculated surface energies. On 46 pairs, changes were 0.73 J/m² off, against 0.84 for predicting none, but changes of substrate alone were no better than predicting none, and Fe, Co and Ni on silica came out about 1 J/m² too low. So the least change is supported only for a change of metal. A single contact angle, fitted to all pairs, does better, at 0.60. Pairs that reacted in the laboratory were left out, though some are allowed here, such as Ti on MgO. The angle was not scored, and the height and the barrier are unchecked. Three pairs that were found later, on Y₂O₃ and BaTiO₃, were missed by 0.4 to 0.6 J/m², and leave those figures nearly as they are. Only 16 of the listed crystals were compared, so the rest are unchecked, as are films of Sb, Bi and compounds.", "properties": {"work of adhesion": {"bar": "missed, with an error in a change of 0.73 J/m² where at most 0.45 was allowed, and 73% of signs right where 80% were needed", "least_change_taken_as_resolved": "0.8 J/m²"}}, "failed": {"a work of adhesion's change between two substrates": "an error in a change of 0.68 J/m², against a bar of 0.45 and 0.60 for predicting no change"}}, "work_of_adhesion_J_per_m2": 0.54, "work_to_part_J_per_m2": 0.54, "work_to_part_before_sides_relax_J_per_m2": 0.56, "work_to_part_by_PET_MAD_J_per_m2": 0.25, "given_back_as_sides_relax_J_per_m2": {"film": 0.01, "ceramic": 0.01}, "contact_angle_degrees": 124, "metal_surface_energy_J_per_m2": 1.22, "ceramic_surface_energy_mean_of_both_faces_J_per_m2": 0.83, "first_layer_above_highest_ceramic_atom_angstrom": 2.67, "first_layer_to_nearest_ceramic_atom": {"Au–F": {"least_angstrom": 2.59, "mean_angstrom": 3.14, "film_atoms": 10, "film_atoms_near_the_least": 5, "near_means_within_angstrom": 0.35}, "Au–Na": {"least_angstrom": 3.07, "mean_angstrom": 3.21, "film_atoms": 10, "film_atoms_near_the_least": 9, "near_means_within_angstrom": 0.35}}, "in_the_top_angstrom_of_a_cell_of_the_bare_face": "1 F and 1 Na", "area_angstrom2": 73.9, "film_principal_strains": [0.055, -0.0383], "angle_as_laid_between_film_shortest_in_plane_bond_and_face_shortest_repeat_degrees": 8.9, "k_mesh": [5, 2, 1], "electron_barrier_with_HSE06_edges_eV": 4.47, "ceramic_HSE06_gap_on_its_mesh_eV": 8.73, "barrier_range_over_the_middle_atoms_eV": 0.18, "barrier_definition": "The bulk's HSE06 conduction edge, lined up on the electrostatic potential at the slab's middle atoms, less the slab's r²SCAN+rVV10 Fermi level. The range is the span of those atoms' line-ups. That span is between single sites of a thin, relaxed slab, and isn't the mean's error. In 173 test designs the innermost atoms alone moved the mean by at most about 0.25 eV.", "bulk_HSE06_and_r2SCAN_edges_seconds_on_16_CPUs": 4, "structure_relaxed_by_PET_MAD": {"cell_angstrom": [[3.232, 4.571, 0.0], [-9.696, 9.141, 0.0], [0.0, 0.0, 28.942]], "elements": ["F", "F", "F", "F", "F", "Na", "Na", "Na", "Na", "Na", "F", "F", "F", "F", "F", "Na", "Na", "Na", "Na", "Na", "F", "F", "F", "F", "F", "Na", "Na", "Na", "Na", "Na", "F", "F", "F", "F", "F", "Na", "Na", "Na", "Na", "Na", "F", "F", "F", "F", "F", "Na", "Na", "Na", "Na", "Na", "F", "F", "F", "F", "F", "Na", "Na", "Na", "Na", "Na", "Au", "Au", "Au", "Au", "Au", "Au", "Au", "Au", "Au", "Au", "Au", "Au", "Au", "Au", "Au", "Au", "Au", "Au", "Au", "Au", "Au", "Au", "Au", "Au", "Au", "Au", "Au", "Au", "Au", "Au", "Au", "Au", "Au", "Au", "Au", "Au", "Au", "Au", "Au", "Au"], "positions_angstrom": [[-6.464, 11.424, 5.5], [-3.232, 6.853, 5.5], [-6.464, 6.853, 5.5], [-0.0, 2.282, 5.5], [-0.0, 6.853, 5.5], [-6.463, 9.138, 5.534], [-3.231, 4.568, 5.534], [-3.231, 9.138, 5.534], [-6.463, 13.709, 5.534], [0.001, 4.568, 5.534], [-4.847, 9.139, 7.065], [-1.615, 4.569, 7.065], [-1.615, 9.139, 7.065], [-8.079, 9.139, 7.065], [1.616, 4.569, 7.065], [-4.848, 11.424, 7.053], [-1.616, 6.854, 7.053], [-4.848, 6.854, 7.053], [-8.08, 11.424, 7.053], [-1.616, 2.283, 7.053], [-6.464, 11.427, 8.72], [-3.232, 6.856, 8.72], [-6.464, 6.856, 8.72], [0.0, 2.285, 8.72], [0.0, 6.856, 8.72], [-6.464, 9.141, 8.72], [-3.232, 4.571, 8.72], [-3.232, 9.141, 8.72], [0.0, 0.0, 8.72], [0.0, 4.571, 8.72], [-4.838, 9.144, 10.35], [-1.622, 4.568, 10.35], [-4.846, 4.57, 10.352], [-8.073, 9.144, 10.348], [1.614, 4.568, 10.347], [-4.843, 11.432, 10.324], [-1.617, 6.852, 10.325], [-4.844, 6.858, 10.325], [1.617, 2.285, 10.324], [-1.618, 2.278, 10.325], [-6.448, 11.434, 11.973], [-3.227, 6.853, 11.984], [-6.445, 6.865, 11.978], [-0.006, 2.278, 11.972], [-0.01, 6.844, 11.979], [-6.446, 9.153, 11.997], [-3.235, 4.559, 12.003], [-3.22, 9.145, 12.002], [3.235, 4.57, 12.002], [-0.011, 4.555, 11.995], [-4.818, 9.168, 13.59], [-1.636, 4.535, 13.593], [-1.611, 9.135, 13.597], [-8.059, 9.162, 13.564], [1.6, 4.552, 13.563], [-4.83, 11.455, 13.508], [-1.616, 6.838, 13.518], [-4.839, 6.864, 13.515], [1.621, 2.286, 13.491], [-1.624, 2.255, 13.509], [2.986, 10.996, 16.326], [1.316, 8.746, 16.225], [-1.623, 9.116, 16.203], [0.008, 11.392, 16.321], [-2.964, 11.77, 16.322], [-5.879, 12.247, 16.32], [-1.334, 14.049, 16.217], [-4.211, 14.495, 16.274], [2.65, 5.926, 16.322], [4.197, 8.258, 16.281], [4.262, 9.896, 18.719], [2.61, 7.634, 18.674], [-0.284, 8.106, 18.669], [1.359, 10.365, 18.706], [-1.568, 10.791, 18.702], [-4.505, 11.216, 18.701], [0.039, 13.097, 18.672], [-2.874, 13.509, 18.693], [-5.779, 13.962, 18.713], [-4.197, 16.258, 18.687], [2.352, 4.251, 21.075], [3.968, 6.536, 21.075], [1.06, 6.994, 21.075], [2.676, 9.279, 21.075], [-0.233, 9.736, 21.075], [-3.142, 10.193, 21.075], [1.383, 12.021, 21.075], [-1.526, 12.478, 21.075], [-4.434, 12.935, 21.075], [-2.819, 15.221, 21.075], [2.784, 10.955, 23.442], [1.168, 8.669, 23.442], [-1.741, 9.126, 23.442], [-0.125, 11.412, 23.442], [-3.034, 11.869, 23.442], [-5.943, 12.326, 23.442], [-1.418, 14.154, 23.442], [-4.327, 14.611, 23.442], [2.46, 5.927, 23.442], [4.076, 8.212, 23.442]]}, "structure_relaxed_by_DFT": {"cell_angstrom": [[3.232, 4.571, 0.0], [-9.696, 9.141, 0.0], [0.0, 0.0, 28.942]], "elements": ["F", "F", "F", "F", "F", "Na", "Na", "Na", "Na", "Na", "F", "F", "F", "F", "F", "Na", "Na", "Na", "Na", "Na", "F", "F", "F", "F", "F", "Na", "Na", "Na", "Na", "Na", "F", "F", "F", "F", "F", "Na", "Na", "Na", "Na", "Na", "F", "F", "F", "F", "F", "Na", "Na", "Na", "Na", "Na", "F", "F", "F", "F", "F", "Na", "Na", "Na", "Na", "Na", "Au", "Au", "Au", "Au", "Au", "Au", "Au", "Au", "Au", "Au", "Au", "Au", "Au", "Au", "Au", "Au", "Au", "Au", "Au", "Au", "Au", "Au", "Au", "Au", "Au", "Au", "Au", "Au", "Au", "Au", "Au", "Au", "Au", "Au", "Au", "Au", "Au", "Au", "Au", "Au"], "positions_angstrom": [[-6.464, 11.424, 5.5], [-3.232, 6.853, 5.5], [-6.464, 6.853, 5.5], [-0.0, 2.282, 5.5], [-0.0, 6.853, 5.5], [-6.463, 9.138, 5.534], [-3.231, 4.568, 5.534], [-3.231, 9.138, 5.534], [-6.463, 13.709, 5.534], [0.001, 4.568, 5.534], [-4.847, 9.139, 7.065], [-1.615, 4.569, 7.065], [-1.615, 9.139, 7.065], [-8.079, 9.139, 7.065], [1.616, 4.569, 7.065], [-4.848, 11.424, 7.053], [-1.616, 6.854, 7.053], [-4.848, 6.854, 7.053], [-8.08, 11.424, 7.053], [-1.616, 2.283, 7.053], [-6.464, 11.427, 8.72], [-3.232, 6.856, 8.72], [-6.464, 6.856, 8.72], [0.0, 2.285, 8.72], [0.0, 6.856, 8.72], [-6.464, 9.141, 8.72], [-3.232, 4.571, 8.72], [-3.232, 9.141, 8.72], [0.0, 0.0, 8.72], [0.0, 4.571, 8.72], [-4.836, 9.143, 10.358], [-1.623, 4.566, 10.358], [-4.845, 4.57, 10.36], [-8.071, 9.143, 10.351], [1.613, 4.568, 10.35], [-4.839, 11.432, 10.333], [-1.617, 6.852, 10.334], [-4.842, 6.858, 10.334], [1.619, 2.285, 10.333], [-1.619, 2.278, 10.333], [-6.443, 11.432, 11.984], [-3.226, 6.852, 12.002], [-6.438, 6.866, 11.995], [-0.007, 2.276, 11.984], [-0.014, 6.841, 11.995], [-6.441, 9.156, 12.013], [-3.236, 4.557, 12.017], [-3.217, 9.147, 12.017], [3.238, 4.569, 12.01], [-0.011, 4.552, 12.013], [-4.814, 9.178, 13.592], [-1.638, 4.522, 13.592], [-1.61, 9.134, 13.602], [-8.052, 9.17, 13.555], [1.604, 4.54, 13.552], [-4.823, 11.466, 13.529], [-1.617, 6.827, 13.551], [-4.831, 6.873, 13.55], [1.624, 2.284, 13.516], [-1.625, 2.238, 13.531], [2.993, 11.019, 16.319], [1.346, 8.756, 16.205], [-1.615, 9.121, 16.191], [0.018, 11.394, 16.311], [-2.959, 11.758, 16.317], [-5.855, 12.224, 16.322], [-1.346, 14.046, 16.2], [-4.232, 14.507, 16.261], [2.648, 5.969, 16.321], [4.24, 8.269, 16.272], [4.266, 9.894, 18.654], [2.605, 7.643, 18.625], [-0.286, 8.113, 18.615], [1.366, 10.361, 18.64], [-1.563, 10.78, 18.639], [-4.504, 11.197, 18.647], [0.034, 13.094, 18.614], [-2.882, 13.496, 18.629], [-5.786, 13.947, 18.648], [-4.205, 16.244, 18.635], [2.341, 4.25, 20.955], [3.957, 6.536, 20.955], [1.048, 6.993, 20.955], [2.664, 9.278, 20.955], [-0.245, 9.735, 20.955], [-3.154, 10.192, 20.955], [1.371, 12.02, 20.955], [-1.538, 12.478, 20.955], [-4.446, 12.935, 20.955], [-2.83, 15.22, 20.955], [2.772, 10.954, 23.322], [1.156, 8.669, 23.322], [-1.753, 9.126, 23.322], [-0.137, 11.411, 23.322], [-3.046, 11.868, 23.322], [-5.955, 12.325, 23.322], [-1.43, 14.154, 23.322], [-4.339, 14.61, 23.322], [2.448, 5.926, 23.322], [4.064, 8.212, 23.322]]}, "run_times": ["search of a film's placings with PET-MAD (100 atoms): 62 s on 16 vCPUs (AMD EPYC).", "r²SCAN+rVV10 relaxation of a slab, 5 runs (40 to 100 atoms): 63 to 304 s each on 16 vCPUs (AMD EPYC, Intel Xeon).", "r²SCAN+rVV10 levels of a slab (100 atoms): 106 s on 16 vCPUs (Intel Xeon)."]}